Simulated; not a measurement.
{"formula": "Sr3P", "space_group": "Pnma", "property": "orbital make-up of the electronic states", "method": {"name": "r²SCAN+rVV10, with Löwdin's projections of the states", "program": "our DFT code", "known_error": "In our tests on 61 crystals, our DFT code and VASP agreed within 0.05 eV on a centre and 1 point on a share nine times in ten, but another choice of orbitals often changes a share by 10 to 60% of itself, and typically moves a centre by 0.1 eV, or by 0.3 for an early metal's d and 0.7 for a metal's p."}, "notes": ["Our DFT code projects the states on free atoms' orbitals, made orthogonal by Löwdin's method, and our own script averages over energy, so counts and shares are approximate.", "A shell's centre is the mean energy of the middle 80% of its filled states, over all its element's atoms, and its marks are the means around their 10% and 90% points. Its count includes its share of the bonds, so a formally empty shell has one too.", "Energies are from the Fermi level, and states are counted down to −17 eV. A shell may have gaps between its marks, so its centre is a mean and needn't be a level. Weight in a distant band can pull a mark far out, and the centre too.", "Densities of states are of both spins, and are converged to about 5%, except beside narrow peaks and in dips. Those at the Fermi level are averaged over about 0.1 eV, so beside a steep edge they take in its tail.", "The rest of the states lies in shells that aren't named, such as most elements' outer s, or in no orbital, as between the atoms. Most metals' empty p shells aren't projected on, so their neighbours' counts and shares take in part of that weight.", "The empty d shell of Sr is projected on for the shares, and not for the counts.", "The d shell of Sr is wide enough to take in part of the neighbours' states, so its weight at the Fermi level can be too high."], "caution": "The crystal's structure or ground state is in some doubt; see the notes after the results.", "structure": {"cell": {"a": 7.895, "b": 11.081, "c": 7.044}, "sites": [["Sr", "4c", 0.0473, 0.25, 0.1714], ["Sr", "8d", 0.1625, 0.0758, 0.6831], ["P", "4c", 0.3734, 0.25, 0.9251]], "relaxed_in": "r²SCAN+rVV10", "starting_structure": "a calculated one from the Alexandria database"}, "values": {"filled_shells": {"P 3p": {"electrons_per_atom": 4.9, "centre_eV": -2.35, "lower_mark_eV": -3.0, "upper_mark_eV": -1.3}}, "states_at_the_fermi_level_per_eV_per_atom": 0.13, "mean_states_per_eV_per_atom_in_ranges_from_the_fermi_level": {"−1.5 to 0 eV": 0.49, "−0.3 to 0 eV": 0.37, "0 to 0.3 eV": 0.18, "0 to 1.5 eV": 0.76}, "shares_at_the_fermi_level_percent": {"Sr 4d": 74, "P 3p": 6, "the rest": 20}, "states_at_the_fermi_level_per_eV_per_atom_of_its_element": {"Sr 4d": 0.13, "P 3p": 0.031}}, "ground_state": {"method": "r²SCAN+rVV10", "program": "our DFT code", "energy_above_hull_meV_per_atom": 81, "magnetic_order": "ferromagnetic", "kind_of_order_is_decided_in_this_method": false}, "notes_on_the_results": {"notes": ["Within 1.5 eV of the Fermi level the density of states, per eV and atom and averaged over about 0.1 eV, is highest (1.17) at +1.15 eV. Within 1.5 eV of the Fermi level it is lowest (0.11) at the lower end of that range.", "The remaining notes are on the crystal's structure and ground state.", "Another structure of this formula, one from Alexandria in space group R-3m, lies 6 meV per atom below the crystal.", "DFT often gives a metal weak moments that the real one lacks, so this one's may not be real.", "The ground state's bands, in r²SCAN+rVV10, touch or overlap only slightly, and that functional can close a real gap."]}, "run_times": {"this_property": ["Our DFT code, r²SCAN+rVV10 single point with density of states, 2 runs (16 atoms, 100 k-points, 540-point k-mesh for the density of states, spin-polarised): 4.2 min each on 16 vCPUs (Intel Xeon).", "Of these, the runs added for the analysis of the shells (methods run: r²SCAN+rVV10) used 68 vCPU-minutes.", "Of these, the runs added for the analysis of the Fermi level (methods run: r²SCAN+rVV10) used 67 vCPU-minutes.", "A calculation may also rest on runs that weren't added for it."]}}